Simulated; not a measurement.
{"formula": "SrMgNiGe2", "space_group": "I-4m2", "property": "optical response and colour of a metal", "method": {"name": "r²SCAN", "program": "dft", "known_error": "In our tests on 21 metals, its reflectance near 633 nm missed the measured one by 4 percentage points in the median, but by 19 to 28 in copper, TiN and AuAl₂, and in an earlier test by 38 in VN."}, "notes": ["The spectrum is that of independent particles, without local fields or spin–orbit coupling. The free electrons' damping isn't calculated, but taken as 0.1 eV. The transitions between bands are smeared by 0.1 eV, and their lifetimes, which would smooth peaks and dips, are left out.", "A reflectance is a flat surface's at normal incidence, and the colour is that of its mirror reflection in daylight. They and ε are means over polarisations. The film is free-standing and has that mean ε, and the sunlight is AM1.5G. The sphere is far smaller than the wavelength, and a value for a range is a mean over photon energy.", "The lowest plasmon is taken as the first energy at which ε₁ rises through zero with an ε₂ under 2, or under 5 if that zero is sharp. The strongest peak of energy loss can lie far higher. Over 8 eV ε₁ often grazes zero, so the plasmon can be many eV wide, and another zero could have counted. Its energy hasn't been tested against measurement."], "structure": {"cell": {"a": 4.262, "c": 10.918}, "sites": [["Sr", "2a", 0, 0, 0], ["Mg", "2c", 0, 0.5, 0.25], ["Ni", "2d", 0, 0.5, 0.75], ["Ge", "4e", 0, 0, 0.3819]], "relaxed_in": "r²SCAN", "starting_structure": "a calculated one from the Open Quantum Materials Database"}, "values": {"unscreened_plasma_energy_of_free_electrons_eV": 4.12, "polarisation_of_plasmon_and_onset": "none, as they are those of the mean ε", "lowest_plasmon_eV": 14.15, "interband_onset_eV": null, "reflectance_percent": {"450 nm": 48, "550 nm": 51, "633 nm": 42, "650 nm": 42}, "permittivity_at_633_nm": {"ε1": 5.7, "ε2": 15}, "interband_ε2": {"0.5 eV": 38, "0.75 eV": 24, "1 eV": 13, "1.25 eV": 9.0, "1.5 eV": 8.6, "2 eV": 15, "3 eV": 8.1, "5 eV": 6.8}, "colour_CIELAB": {"L*": 75, "a*": -8, "b*": 1, "C*": 8}, "sunlight_absorbed_by_an_opaque_piece_percent": 50, "daylight_through_a_10_nm_film_percent": 26, "width_of_hyperbolic_range_eV": 0.0, "absorption_of_a_small_sphere_in_water_um2_per_um3": {"400 to 700 nm": 18, "700 to 1350 nm": 10}, "mean_interband_ε2_from_800_to_2500_nm": 17}, "ground_state": {"method": "r²SCAN", "program": "dft", "energy_above_hull_meV_per_atom": 89, "magnetic_order": "none"}, "notes_on_the_results": {"notes": ["The free electrons' plasma energy is 4.12 eV (4.1 across c and 4.2 along c). The mean ε₁ first rises through zero at 1.34 eV, but with an ε₂ of 8.7 that is too damped to count as a plasmon. The lowest zero that is sharp, or has little loss, is the plasmon at 14.15 eV.", "Up to 8 eV, the mean ε₂ of the transitions between bands has local peaks of 19 at 2.2 eV and 12 at 4.2 eV. It is already over 1 at 0.3 eV, the lowest energy that is looked at, so no onset is given. A clear window, in which it stays under 1 just above the plasmon, is looked for only where the plasmon lies under 5 eV.", "At 633 nm, by axis, ε is 8.2 + 8.7i across c and 0.71 + 28i along c. Depending on the polarisation, it reflects 34% across c and 58% along c, a contrast of 24 points.", "Between 0.5 and 5 eV, a small sphere of it in water absorbs with its most prominent peak at 3.12 eV, where its cross-section for each volume is 35 μm² per μm³ and ε is −1.5 + 6.9i for the polarisation that absorbs most. By 5 eV that cross-section has risen further, to 67. The sphere's plasmon needs ε₁ near −3.5 and a small ε₂.", "From 2.00 eV to 2.83 eV, ε₁ is negative for one polarisation and positive for another, and that is the widest of several such stretches. But to count as hyperbolic it has to be larger in size than ε₂ in both, and no such range is 0.05 eV wide. Within that stretch it comes nearest at 2.27 eV, where ε is 6.2 + 16i across c and −8.6 + 24i along c."]}, "run_times": {"this_property": ["r²SCAN single point with independent-particle optics (5 atoms, 576 k-points, 74 bands, k·p interpolation between the k-points): 43 s on 4 vCPUs (AMD EPYC)."]}}